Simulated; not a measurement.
{"formula": "Ga2SnBi", "space_group": "P2_1/m", "property": "Bader charges", "method": {"name": "r²SCAN+rVV10, with Bader's analysis of the density", "program": "our DFT code", "known_error": "In our tests on over 100 crystals, our DFT code's and VASP's mean charges of an element differed by 0.01 e in the median, and by about 0.3 e at most, in perchlorates, where our DFT code's match a calculation with all the electrons."}, "notes": ["Sites are numbered by element in the order of the structure's list, and are given only where an element's atoms differ by 0.05 e or more.", "A Bader charge is not an oxidation state: in a salt it's usually smaller, and in an alloy it also counts how the atoms share the space.", "Our own script averages the atoms' charges, and gives any maximum of the density on a bond between two like atoms of a non-metal or metalloid to those atoms.", "Electrons between the atoms, as in an electride, count as an atom's unless the density has a maximum there.", "The values leave out spin–orbit coupling."], "caution": "The crystal's structure or ground state is in some doubt; see the notes after the results.", "values": {"mean_charges_e": {"Ga": -0.01, "Sn": 0.06, "Bi": -0.03}, "charges_of_unlike_sites_e": {"Ga1": -0.04, "Ga2": 0.01}, "mean_basin_volumes_Å3": {"Ga": 19.9, "Sn": 27.2, "Bi": 32.5}}, "structure": {"cell": {"a": 5.87, "b": 4.168, "c": 8.234, "beta": 98.58}, "sites": [["Ga", "2e", 0.2322, 0.25, 0.3508], ["Ga", "2e", 0.8178, 0.25, 0.4529], ["Sn", "2e", 0.4732, 0.25, 0.7406], ["Bi", "2e", 0.8364, 0.25, 0.0706]], "relaxed_in": "r²SCAN+rVV10", "starting_structure": "a calculated one from the Alexandria database"}, "ground_state": {"method": "r²SCAN+rVV10", "program": "our DFT code", "energy_above_hull_meV_per_atom": 123, "magnetic_order": "none"}, "notes_on_the_results": {"notes": ["The remaining notes are on the crystal's structure and ground state.", "The crystal's relaxation moved far from the starting structure.", "Started from a learned potential's guess instead, DFT relaxes the crystal into another form, with space group P2_1/m and 25.40 Å³ per atom, which is 56 meV per atom lower, and which the energy above the hull doesn't count."]}, "run_times": {"this_property": ["Our DFT code, r²SCAN+rVV10 single point with Bader charges (8 atoms, 420 k-points): 13 s on 16 vCPUs (AMD EPYC)."]}}